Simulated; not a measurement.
{"formula": "Ba2BiVO6", "space_group": "Cmc2_1", "property": "orbital make-up of the electronic states", "method": {"name": "r²SCAN, with Löwdin's projections of the states", "program": "our DFT code", "known_error": "In our tests on 61 crystals, our DFT code and VASP agreed within 0.05 eV on a centre and 1 point on a share nine times in ten, but another choice of orbitals often changes a share by 10 to 60% of itself, and typically moves a centre by 0.1 eV, or by 0.3 for an early metal's d and 0.7 for a metal's p."}, "notes": ["Our DFT code projects the states on free atoms' orbitals, made orthogonal by Löwdin's method, and our own script averages over energy, so counts and shares are approximate.", "A shell's centre is the mean energy of the middle 80% of its filled states, over all its element's atoms, and its marks are the means around their 10% and 90% points. Its count includes its share of the bonds, so a formally empty shell has one too.", "What a shell has below the lowest energy that is counted, as in the 2s bands of N, O and F, is left out, so its count can be short.", "Energies are from the valence-band top, and states are counted down to −12 eV, or −17 for Ba 5p and Bi 6s. A shell may have gaps between its marks, so its centre is a mean and needn't be a level. Weight in a distant band can pull a mark far out, and the centre too.", "The shares of the highest filled and the lowest empty state are means over any states that are degenerate with them. Those within 0.3 eV can differ, since a flatter band nearby can outweigh that state.", "The rest of the states lies in shells that aren't named, such as most elements' outer s, or in no orbital, as between the atoms. Most metals' empty p shells aren't projected on, so their neighbours' counts and shares take in part of that weight.", "The empty d shell of Ba is projected on for the shares, and not for the counts.", "The d shell of Ba is wide enough to take in part of the neighbours' states, so its weight in the filled states can be too high.", "These states are calculated without spin–orbit coupling, which would split Ba 5p and Bi 6p.", "The remaining notes are on the crystal's structure and ground state.", "With spin–orbit coupling a gap in r²SCAN is usually too narrow, so it needn't be nearer the real one than the gap without."], "structure": {"cell": {"a": 10.048, "b": 12.805, "c": 5.86}, "sites": [["Ba", "8b", 0.1977, 0.1117, 0], ["Bi", "4a", 0, 0.4232, 0.0227], ["V", "4a", 0, 0.1873, 0.4526], ["O", "4a", 0, 0.062, 0.3463], ["O", "4a", 0, 0.1909, 0.7442], ["O", "8b", 0.1338, 0.4943, 0.7621], ["O", "8b", 0.139, 0.2454, 0.3405]], "relaxed_in": "r²SCAN", "starting_structure": "a calculated one from the Open Quantum Materials Database"}, "values": {"filled_shells": {"Ba 5p": {"electrons_per_atom": 5.9, "centre_eV": -10.76, "lower_mark_eV": -11.0, "upper_mark_eV": -9.7}, "Bi 6s": {"electrons_per_atom": 1.7, "centre_eV": -8.14, "lower_mark_eV": -9.8, "upper_mark_eV": -1.4}, "Bi 6p": {"electrons_per_atom": 1.5, "centre_eV": -2.87, "lower_mark_eV": -4.0, "upper_mark_eV": -0.9}, "V 3d": {"electrons_per_atom": 3.0, "centre_eV": -3.43, "lower_mark_eV": -3.7, "upper_mark_eV": -2.9}, "O 2p": {"electrons_per_atom": 5.0, "centre_eV": -2.21, "lower_mark_eV": -3.8, "upper_mark_eV": -0.9}}, "shares_within_0.3_eV_of_the_valence_band_top_percent": {"O 2p": 69, "Bi 6s": 14, "Bi 6p": 10, "Ba 5d": 3, "V 3d": 1, "the rest": 3}, "shares_within_0.3_eV_of_the_conduction_band_bottom_percent": {"V 3d": 59, "O 2p": 20, "Ba 5d": 8, "Bi 6p": 7, "the rest": 6}, "shares_of_the_highest_filled_state_percent": {"O 2p": 70, "Bi 6s": 15, "Bi 6p": 8, "Ba 5d": 3, "the rest": 3}, "shares_of_the_lowest_empty_state_percent": {"Bi 6p": 44, "V 3d": 15, "Ba 5d": 12, "O 2p": 5, "the rest": 24}}, "ground_state": {"method": "r²SCAN", "program": "our DFT code", "energy_above_hull_meV_per_atom": 44, "magnetic_order": "none"}, "notes_on_the_results": {"notes": ["The highest energy at which Ba 5p holds most of the states is −10.38 eV, and the next band begins 0.55 eV above that.", "The remaining notes are on the crystal's structure and ground state.", "Without spin–orbit coupling, a wide gap in r²SCAN of an oxide of Bi is typically within about 10% of the measured edge of absorption."]}, "run_times": {"this_property": ["Our DFT code, r²SCAN single point with density of states, 2 runs (20 atoms, 80 k-points, 490-point k-mesh for the density of states): 64 to 76 s each on 16 vCPUs (AMD EPYC).", "Of these, the runs added for the analysis of the shells (methods run: r²SCAN) used 17 vCPU-minutes.", "Of these, the runs added for the analysis of the band edges (methods run: r²SCAN) used 20 vCPU-minutes.", "A calculation may also rest on runs that weren't added for it."]}}